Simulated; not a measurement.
{"formula": "Bi2MoO6", "space_group": "P2_1/c", "property": "the electronic and static permittivities, Born charges and optical vibrations at Γ", "method": {"name": "the dielectric response, starting from the crystal as relaxed in PBE+U (U = 4.38 eV on Mo)", "program": "our DFT code", "run_in": "PBE+U", "as_run": ["Our DFT code calculated the response to a field and the vibrations at Γ by perturbation theory in PBE+U, for the relaxed crystal."], "by_quantity": ["birefringence: PBE+U, of the electrons alone, at long wavelengths; in size", "refractive index: PBE+U, of the electrons alone, at long wavelengths"], "in_general": "Perturbation theory gives the electronic permittivity and, except in most magnets, the Born charges. Where it can't take the ground state's functional, another stands in. Harmonic vibrations give the ions' part. Against measurements, r²SCAN's electronic permittivity was typically 5% off (HSE06's 2%), at worst 31% high or 66% low, and the top frequency 3%. Across 120 crystals, r²SCAN's static permittivity was typically 4% off below 20, and 21% above. Our DFT code gives the electrons' response and force constants. A repeat uses VASP. Our own scripts take slopes where runs give only forces or Berry phases, impose symmetry and sum rules, find the modes, and apply Gonze and Lee's formulas."}, "notes": ["Our DFT code calculated the response to a field and the vibrations at Γ by perturbation theory in PBE+U, for the relaxed crystal."], "caution": "Some of these results are doubtful; see the notes after them.", "structure": {"cell": {"a": 17.519, "b": 22.876, "c": 5.668, "beta": 90.55}, "sites": [["Bi", "4e", 0.0712, 0.1936, 0.0249], ["Bi", "4e", 0.0918, 0.6916, 0.0697], ["Bi", "4e", 0.0902, 0.5704, 0.4953], ["Bi", "4e", 0.2403, 0.57, 0.9986], ["Bi", "4e", 0.241, 0.1959, 0.4977], ["Bi", "4e", 0.2441, 0.6883, 0.5657], ["Bi", "4e", 0.4067, 0.695, 0.9825], ["Bi", "4e", 0.4098, 0.065, 0.493], ["Mo", "4e", 0.0835, 0.0682, 0.5014], ["Mo", "4e", 0.2659, 0.0608, 0.0034], ["Mo", "4e", 0.4154, 0.1834, 0.0091], ["Mo", "4e", 0.4179, 0.5566, 0.5082], ["O", "4e", 0.0141, 0.0934, 0.7051], ["O", "4e", 0.0127, 0.25, 0.2766], ["O", "4e", 0.0346, 0.0416, 0.2516], ["O", "4e", 0.0423, 0.6543, 0.4034], ["O", "4e", 0.1367, 0.0091, 0.6208], ["O", "4e", 0.1377, 0.1328, 0.4129], ["O", "4e", 0.1644, 0.616, 0.7506], ["O", "4e", 0.1692, 0.75, 0.2644], ["O", "4e", 0.1731, 0.6166, 0.2512], ["O", "4e", 0.1796, 0.2481, 0.7516], ["O", "4e", 0.2057, 0.0068, 0.1195], ["O", "4e", 0.2076, 0.1146, 0.8789], ["O", "4e", 0.3012, 0.6495, 0.9002], ["O", "4e", 0.3121, 0.0988, 0.256], ["O", "4e", 0.3186, 0.0279, 0.759], ["O", "4e", 0.3396, 0.2281, 0.1182], ["O", "4e", 0.3484, 0.746, 0.2437], ["O", "4e", 0.3502, 0.6036, 0.3747], ["O", "4e", 0.368, 0.5081, 0.7101], ["O", "4e", 0.3734, 0.1402, 0.7752], ["O", "4e", 0.457, 0.1434, 0.2515], ["O", "4e", 0.4713, 0.523, 0.2729], ["O", "4e", 0.476, 0.6003, 0.6941], ["O", "4e", 0.4881, 0.2271, 0.8886]], "relaxed_in": "PBE+U (U = 4.38 eV on Mo)", "starting_structure": "a measured one from the Crystallography Open Database"}, "values": {"electronic_permittivity": 5.38, "static_permittivity": 36.5, "refractive_index": 2.319, "birefringence": 0.029, "lowest_optical_vibration_at_Γ_in_cm⁻¹": 17, "highest_vibration_at_Γ_without_the_longitudinal_shift_in_cm⁻¹": 894, "highest_vibration_at_Γ_with_the_longitudinal_shift_in_cm⁻¹": 897}, "notes_on_the_results": {"notes": ["Electronic permittivity ε∞, with the ions held: 5.34 along b, and from 5.33 to 5.47 in the plane of a and c, with a mean of 5.38. Well below the gap and above the vibrations, the mean gives a refractive index of 2.319, and the birefringence is 0.029.", "Born charges in e, as means over directions, with their range over an element's sites: Bi +4.06 to +5.64, Mo +4.80 to +5.22, O −2.70 to −1.87.", "Static permittivity, with the ions free and the cell held: 31.2 along b, and from 34.7 to 43.7 in the plane of a and c, with a mean of 36.5. Of the 31.1 that the ions add to the mean, 2.44 comes from the vibration at 26 cm⁻¹ (kinetic energy 62% Bi, 20% Mo and 18% O). The lowest vibration that adds 0.1 or more is at 24 cm⁻¹ (56% Bi, 24% Mo and 20% O), and adds 0.12. The polar vibrations' mean frequency, weighted by what each adds and taken over inverse squares, is 51 cm⁻¹.", "Optical vibrations at Γ, without the longitudinal shift, run from 17 to 894 cm⁻¹, and number 429. The lowest one's kinetic energy is 64% Bi, 18% Mo and 17% O, and the highest one's 91% O. With the field that a long polar wave brings, the highest frequency in any direction is 897 cm⁻¹.", "The lowest frequency is too near zero to tell whether the crystal would distort, since for such a vibration a real one under 20 cm⁻¹ can't be told from an imaginary one."], "on_the_method": {"caveats": ["The lowest frequency is too near zero to tell whether the crystal would distort, since for such a vibration a real one under 20 cm⁻¹ can't be told from an imaginary one."]}}, "run_times": {"this_calculation": ["Our DFT code, PBE+U DFPT Γ-point phonons, permittivity and Born charges with their ground state (144 atoms, 8 k-points, 32-point k-mesh for the field's response in a reduced basis): 13 h on 32 vCPUs (AMD EPYC)."]}}